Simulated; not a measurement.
{"formula": "LiSrNiF6", "space_group": "P-31c", "property": "dielectric response", "method": {"name": "r²SCAN+U (U = 2.4 eV on Ni) finite displacements for the vibrations and the Born charges, by forces and Berry phases, and PBEsol+U (U = 6.2 eV on Ni) perturbation theory for the electronic permittivity, at 0 K, in its magnetic order", "program": "dft", "known_error": "In our tests on magnetic insulators, nearly all with a U, PBEsol's electronic permittivity on its own structures was typically 17% above the measured one (17 crystals, whose mean errors ran from 5 to 40%), and in CrN, where it stood in as it does here, both permittivities were about 35% above those of one measured film."}, "notes": ["The indices and the reflectance, at normal incidence, hold well below the gap and above the vibrations, and the polarisability is by Clausius and Mossotti's relation. A single permittivity is a mean over directions, and the single index and the reflectance follow from the mean electronic permittivity. The principal indices are listed lowest first, and the birefringence is their spread.", "Tensors have x along a and y in the plane of a and b, and a Born tensor is that of the atom at its site's listed position, with a row for each direction of the field.", "The listed frequencies are harmonic, at Γ and transverse, with each degenerate set given once. Stability away from Γ wasn't calculated.", "The remaining notes are on the crystal's structure and ground state.", "In our tests on five chlorides and bromides, the gap in r²SCAN with a U was up to 1.5 eV too narrow. We have tested no fluoride, whose gap may be several eV too narrow.", "r²SCAN+U can choose the wrong magnetic order, or give one to a crystal that really has none."], "caution": "The crystal's structure or ground state is in some doubt; see the notes after the results.", "structure": {"cell": {"a": 5.15, "c": 10.383}, "sites": [["Li", "2c", "1/3", "2/3", 0.25], ["Sr", "2b", 0, 0, 0], ["Ni", "2d", "2/3", "1/3", 0.25], ["F", "12i", 0.0171, 0.3755, 0.6466]], "relaxed_in": "r²SCAN+U (U = 2.4 eV on Ni)", "starting_structure": "a calculated one from the Materials Project"}, "values": {"static_permittivity": 7.85, "electronic_permittivity": 2.53, "ionic_permittivity": 5.33, "refractive_index": 1.59, "principal_refractive_indices": [1.58, 1.594, 1.594], "birefringence": 0.014, "reflectance_below_the_gap": 0.052, "electronic_polarisability_Å3_per_formula_unit": 9.6, "static_permittivity_tensor": [[7.68, 0, 0], [0, 7.68, 0], [0, 0, 8.21]], "electronic_permittivity_tensor": [[2.54, 0, 0], [0, 2.54, 0], [0, 0, 2.5]], "born_charges_e": [{"site": "Li", "mean": 1.04, "tensor": [[1.19, 0, 0], [0, 1.19, 0], [0, 0, 0.73]]}, {"site": "Sr", "mean": 2.63, "tensor": [[2.46, -0.23, 0], [0.23, 2.46, 0], [0, 0, 2.97]]}, {"site": "Ni", "mean": 2.88, "tensor": [[2.93, 0, 0], [0, 2.93, 0], [0, 0, 2.77]]}, {"site": "F", "mean": -1.09, "tensor": [[-0.9, -0.2, -0.08], [-0.22, -1.3, -0.51], [-0.07, -0.5, -1.08]]}], "infrared_active_frequencies_cm-1": [87, 88, 113, 124, 209, 224, 249, 253, 312, 320, 352, 388, 481, 485], "permittivity_that_each_adds": [1.2, 0.96, 0.03, 0.87, 0.09, 0.04, 0.35, 0.22, 0.26, 0.03, 0.04, 0.61, 0.34, 0.29], "other_optical_frequencies_cm-1": [74, 97, 127, 166, 200, 216, 219, 229, 234, 261, 313, 328, 335, 348, 353, 396, 490, 530, 534, 577], "highest_polar_longitudinal_frequency_cm-1": 576}, "ground_state": {"method": "r²SCAN+U", "program": "dft", "energy_above_hull_meV_per_atom": 27, "magnetic_order": "antiferromagnetic", "kind_of_order_is_decided_in_this_method": false}, "notes_on_the_results": {"notes": ["Perturbation theory here doesn't take r²SCAN with spin, so the electronic permittivity is PBEsol+U's, on the same structure. HSE06 gave no electronic permittivity. In HSE06 this magnet came out with no gap, or almost none. Its states weren't searched in that functional, so that needn't be the lowest. So PBEsol stood in for HSE06, with a U of 6.2 eV on Ni. In our tests PBEsol+U's value was 8 to 34% above HSE06's in seven magnets, and 81% in one with a narrow gap, so it doesn't compare well with another crystal's in HSE06.", "Of the 5.33 that the ions add to the mean permittivity, 1.20 comes from the vibration at 87 cm⁻¹ (kinetic energy 67% F and 32% Sr), 0.96 from that at 88 cm⁻¹ (68% F and 30% Sr) and 0.87 from that at 124 cm⁻¹ (64% F and 34% Sr). The polar vibrations' mean frequency, weighted by what each adds and taken over inverse squares, is 121 cm⁻¹.", "The lowest optical vibration's kinetic energy is 70% F and 27% Ni, and the highest one's 60% F, 29% Ni and 11% Li.", "The structure's symmetry forbids piezoelectricity.", "For comparison, the crystal was relaxed again and calculated wholly in PBEsol, with a U of 6.2 eV on Ni. Its volume there is the same. Its gap on the k-mesh is then 2.29 eV. That gives a mean electronic permittivity of 2.54 and a static one of 7.94, with the lowest vibration at 74 cm⁻¹. That relaxation, and any run in PBEsol with phonons or Berry phases, count in this record's times, but not in its values.", "The remaining notes are on the crystal's structure and ground state.", "Another structure of this formula, one from the Materials Project in space group Cc, which starts out like the crystal and relaxes to a lower minimum that is 2% smaller in volume, lies 12 meV per atom below the crystal.", "The magnetic order is undecided, since the lowest states are too close to rank with confidence.", "The gap depends on the order: in r²SCAN+U and on the same k-points, another state, with a net moment of 3.0 μB per formula unit, has a gap that is 0.07 eV narrower."]}, "run_times": {"this_property": ["r²SCAN+U finite-difference Γ-point phonons with their ground state (18 atoms, 75 k-points, spin-polarised): 5.4 min on 16 vCPUs (AMD EPYC).", "r²SCAN+U single point with Berry-phase polarisation (18 atoms, 108 k-points, spin-polarised): 38 s on 4 vCPUs (Intel Xeon).", "r²SCAN+U single point with Berry-phase polarisation, 9 runs (18 atoms, 108 k-points, spin-polarised): 24 to 85 s each on 16 vCPUs, summing to 5.5 min.", "HSE06 single point (18 atoms, 32 k-points, spin-polarised): 4.3 min on 16 vCPUs (AMD EPYC).", "PBEsol+U single point, 7 runs (18 atoms, spin-polarised): from 8 s (32 k-points, light settings) to 36 s (196 k-points) on 4 vCPUs, summing to 1.9 min.", "PBEsol+U search for the lowest filling of the orbitals, 3 runs (18 atoms, 12 k-points, spin-polarised, light settings): 6 s to 3.8 min each on 4 vCPUs, summing to 4.0 min.", "PBEsol+U single point with band energies, 6 runs (18 atoms, 196 k-points, spin-polarised): from 13 s (bands at 21 k-points) to 18 s (bands at 36 k-points) on 16 vCPUs (AMD EPYC), summing to 98 s.", "PBEsol+U DFPT permittivity and Born charges with their ground state (18 atoms, 75 k-points, 144-point k-mesh for the field's response in a reduced basis, spin-polarised): 3.4 min on 16 vCPUs (AMD EPYC).", "PBEsol+U relaxation (18 atoms, 48 k-points, spin-polarised, 5 steps): 20 s on 4 vCPUs (AMD EPYC).", "PBEsol+U DFPT Γ-point phonons, permittivity and Born charges with their ground state (18 atoms, 75 k-points, 144-point k-mesh for the field's response in a reduced basis, spin-polarised): 16 min on 16 vCPUs (AMD EPYC).", "Together these used 10 vCPU-hours."]}}